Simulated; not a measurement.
{"formula": "MnCr2S4", "space_group": "Fd-3m", "property": "relaxed structure and ground state", "method": {"name": "optB88-vdW", "program": "VASP 6.6.1", "in_general": "The crystal is relaxed with density functional theory in VASP, a plane-wave PAW code, using optB88-vdW, a nonlocal van der Waals functional, with spin. DFT starts from a learned potential's guess (PET-MAD or PET-OMat) where that lies near the starting structure, and from the starting structure too where the guess goes far. A few collinear magnetic orders are tried wherever a moment survives, and the relaxation keeps the starting symmetry unless such an order lowers it. All this is at 0 K, for perfectly ordered crystals, without zero-point energy, spin–orbit coupling or a Hubbard U. VASP gives the energies, forces and stresses, and our own optimiser moves the atoms and the cell, with the stress corrected for the finite cutoff.", "caveats": ["This functional's exchange is a GGA's, which makes a magnetic insulator's gap far too narrow, or closes it. In our test rev-vdW-DF2 gave NiCl₂ 1.0 eV, where HSE06 gave 4.2."]}, "notes": ["This functional's exchange is a GGA's, which makes a magnetic insulator's gap far too narrow, or closes it. In our test rev-vdW-DF2 gave NiCl₂ 1.0 eV, where HSE06 gave 4.2."], "caution": "Some of these results are doubtful; see the notes after them.", "structure": {"origin_choice": 2, "cell": {"a": 10.038}, "sites": [["Mn", "8a", 0.125, 0.125, 0.125], ["Cr", "16d", 0.5, 0.5, 0.5], ["S", "32e", 0.2608, 0.2608, 0.2608]], "relaxed_in": "optB88-vdW", "starting_structure": "a measured one from the Crystallography Open Database", "before_relaxation": {"space_group": "Fd-3m", "origin_choice": 2, "cell": {"a": 10.11}, "sites": [["Mn", "8a", 0.125, 0.125, 0.125], ["Cr", "16d", 0.5, 0.5, 0.5], ["S", "32e", 0.2613, 0.2613, 0.2613]]}}, "values": {"volume_Å3_per_atom": 18.06, "density_g_per_cm3": 3.77, "formation_energy_eV_per_atom": -0.817, "band_gap_eV": 0.33, "least_direct_gap_eV": 0.33, "magnetic_order": "ferrimagnetic", "net_spin_moment_μB_per_formula_unit": 1.0, "largest_atomic_spin_moment_μB": 3.84}, "measured": ["Measured at an unlisted temperature: a = 10.110 Å (Raccah et al., Journal of Applied Physics, 1966; COD 9012044). The relaxed volume is 2.1% smaller. In the measured cell, the relaxed fractional coordinates put every atom within 0.01 Å of its measured place."], "notes_on_the_results": {"notes": ["Relaxed MnCr₂S₄: space group Fd-3m, 14 atoms in the primitive cell, 18.06 Å³ per atom, 3.77 g/cm³", "Neighbours: Mn has 4 S at 2.36 Å [MnS₄ tetrahedron]. Cr has 6 S at 2.41 Å [CrS₆ octahedron, angles 85 to 95°]. S has 1 Mn at 2.36 Å and 3 Cr at 2.41 Å. The shortest Cr–Cr distance is 3.55 Å.", "Formation energy: −0.817 eV per atom, from antiferromagnetic γ-Mn (space group I4/mmm, not its usual form), antiferromagnetic bcc Cr (space group Im-3m) and orthorhombic S₈ (space group Fddd).", "Magnetism: ferrimagnetic, with a net moment of 1.00 μB per formula unit (μ₀M = 0.092 T). Spins are parallel out to 3.55 Å, and opposed in all of the Cr–Mn pairs at 4.16 Å and in none of the Mn–Mn pairs at 4.35 Å. The moments within atomic spheres, whose radii are about 0.4 of each atom's shortest bond and so grow with it, are Mn −3.84, Cr 2.54, S −0.07 μB.", "This is the lowest state found from nine collinear starts. On the structure relaxed from parallel spins, rougher runs with fewer k-points give the states these energies in meV per Mn or Cr atom, by the share of pairs that are opposed: this order (none of Cr–Cr at 3.58 Å, all of Cr–Mn at 4.19 Å and none of Mn–Mn at 4.38 Å), −30; none of Cr–Cr at 3.58 Å, half of Cr–Mn at 4.19 Å and all of Mn–Mn at 4.38 Å, −29; half of Cr–Cr at 3.58 Å, half of Cr–Mn at 4.19 Å and all of Mn–Mn at 4.38 Å, −18.9; parallel, 0. With each relaxed and with the full k-points, this state lies 37 meV per Mn or Cr atom below parallel spins. The list leaves out further states, from −18.7 up.", "By our own fit to the orders' energies, the couplings compete. So a non-collinear order, which this search leaves out, may be lower.", "Band gap (optB88-vdW): 0.33 eV, direct, at Γ. Both edges belong to the minority spin."], "on_the_method": {"caveats": ["By our own fit to the orders' energies, the couplings compete. So a non-collinear order, which this search leaves out, may be lower."]}}, "run_times": {"this_calculation": ["VASP, optB88-vdW single point, 12 runs (14 atoms, spin-polarised): from 63 s (3×3×3 k-mesh, light settings) to 2.5 min (128 k-points) on 16 vCPUs, summing to 22 min.", "VASP, optB88-vdW single point (28 atoms, 32 k-points, spin-polarised, light settings): 4.8 min on 32 vCPUs (AMD EPYC).", "The learned potential PET-OMat, finite-difference Hessian to precondition DFT's relaxation, 2 runs (14 atoms): 9 to 10 s each on 4 vCPUs (Intel Xeon).", "VASP, optB88-vdW relaxation, 2 runs (14 atoms, 4×4×4 k-mesh, spin-polarised): 7.0 min (4 steps) and 11 min (3 steps) on 16 vCPUs.", "VASP, optB88-vdW single point with band energies (14 atoms, 5×5×5 k-mesh, bands at 38 k-points, spin-polarised): 4.9 min on 16 vCPUs (AMD EPYC).", "Together these used 14 vCPU-hours."]}}